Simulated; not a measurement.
{"formula": "MgSnO3", "space_group": "I4/mcm", "property": "band gap", "method": {"name": "HSE06, without phonons or spin–orbit coupling, but for the values that name the coupling", "program": "dft", "known_error": "In our tests on 31 oxides and halides of Zn, Cd, Ga, In, Ge, Sn or Sb, HSE06's gap was nearly always narrower than the measured one, by 0.55 eV on average."}, "notes": ["The change that spin–orbit coupling makes to the gap is from HSE06 made self-consistent with it.", "Coordinates of k are in the reciprocal axes of the conventional cell."], "structure": {"cell": {"a": 5.491, "c": 7.815}, "sites": [["Mg", "4b", 0, 0.5, 0.25], ["Sn", "4c", 0, 0, 0], ["O", "4a", 0, 0, 0.25], ["O", "8h", 0.1615, 0.6615, 0]], "relaxed_in": "r²SCAN", "starting_structure": "a guess, made by putting other elements into another crystal's structure, and relaxing or resizing it with learned potentials"}, "values": {"band_gap_eV": 3.29, "gap_type": "indirect", "valence_top_at": "zone-boundary point k = (0.5, 0.5, 0)", "conduction_bottom_at": "Γ", "least_direct_gap_eV": 3.57, "least_direct_gap_at": "Γ", "band_gap_with_spin_orbit_eV": 3.29, "least_direct_gap_with_spin_orbit_eV": 3.57}, "measured": ["Measured on MgSnO3 (phase not stated): optical gap 3.38 eV (film, direct allowed, spray-deposited from 1:1 Mg:Sn solution, annealed at 500 C, Tauc plot)."], "ground_state": {"method": "r²SCAN", "program": "dft", "energy_above_hull_meV_per_atom": 369, "band_gap_eV": 2.42, "band_gap_with_spin_orbit_eV": 2.42, "magnetic_order": "none"}, "notes_on_the_results": {"notes": ["The remaining notes are on the crystal's structure and ground state.", "Another structure of this formula, one from the Materials Project in space group R-3, lies 360 meV per atom below the crystal."]}, "run_times": {"this_property": ["HSE06 single point with band energies, 2 runs (10 atoms): 7 s (3×3×3 k-mesh, bands at 1 k-point) and 15 s (75 k-points, bands at 4 k-points) on 16 vCPUs (AMD EPYC).", "HSE06+SOC single point with band energies (10 atoms, 3×3×3 k-mesh, bands at 1 k-point): 32 s on 16 vCPUs (AMD EPYC).", "Together these used 14 vCPU-minutes."]}}